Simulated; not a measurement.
{"formula": "RbLiLa2Se4", "space_group": "Cmcm", "property": "spin–orbit splittings at the band edges", "method": {"name": "r²SCAN with spin–orbit coupling", "program": "dft", "known_error": "In our tests on 11 semiconductors with no atom heavier than tellurium, r²SCAN's split-off energies were typically 5% under the measured ones (in Carrier and Wei, arXiv:cond-mat/0403409), while its gaps are usually too narrow, and its spin splittings have had only one test against measurement (Sakano et al., arXiv:1205.3005)."}, "notes": ["The bands, and so the gap, were made self-consistent with spin–orbit coupling, with no atom moved.", "The crystal has an inversion, which with time reversal keeps every level twofold, so no band's spins are split.", "Coordinates of k are in the reciprocal axes of the conventional cell.", "The remaining notes are on the crystal's structure and ground state.", "The gap in r²SCAN+rVV10 is typically 20 to 30% too narrow, by our tests."], "values": {"r²SCAN_gap_without_the_coupling_eV": 2.04, "r²SCAN_gap_with_the_coupling_eV": 2.0, "valence_top_at": "Γ", "conduction_bottom_at": "zone-boundary point k = (0, 1, 0)", "valence_spin_splitting_meV": 0, "valence_spin_splitting_coefficient_α_eV_Å": 0, "conduction_spin_splitting_meV": 0, "conduction_spin_splitting_coefficient_α_eV_Å": 0}, "structure": {"cell": {"a": 4.391, "b": 14.599, "c": 14.989}, "sites": [["Rb", "4c", 0, 0.1078, 0.25], ["Li", "4c", 0, 0.8358, 0.25], ["La", "8f", 0, 0.3662, 0.0606], ["Se", "4a", 0, 0, 0], ["Se", "4c", 0, 0.4253, 0.25], ["Se", "8f", 0, 0.2624, 0.6113]], "relaxed_in": "r²SCAN+rVV10", "starting_structure": "a calculated one from the Alexandria database"}, "ground_state": {"method": "r²SCAN+rVV10", "program": "dft", "energy_above_hull_meV_per_atom": 4, "magnetic_order": "none"}, "notes_on_the_results": {"notes": ["Without the coupling, neither edge is a threefold level that lies clear of the other bands, so no split-off energy is given."]}, "run_times": {"this_property": ["r²SCAN single point, 2 runs (16 atoms): 22 s (24 k-points) and 42 s (80 k-points) on 4 vCPUs (Intel Xeon).", "r²SCAN single point with band energies, 2 runs (16 atoms, 24 k-points): 16 s (bands at 34 k-points) and 26 s (bands at 60 k-points) on 16 vCPUs (Intel Xeon).", "r²SCAN single point with band energies (16 atoms, 24 k-points, bands at 9 k-points): 30 s on 4 vCPUs (Intel Xeon).", "r²SCAN+SOC single point with band energies (16 atoms, 24 k-points, with a search for the band edges over many further k-points): 29 s on 16 vCPUs (Intel Xeon).", "Together these used 25 vCPU-minutes."]}}